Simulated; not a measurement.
{"formula": "LiVO(PO4)", "space_group": "Pnma", "property": "surface energy and band edges", "of": {"face": "(0 0 1)", "termination": "half a plane of O, with V at 0.25 Å, O at 0.70 Å, P at 0.93 Å, Li2O4 at 1.84 Å, P at 2.75 Å, O at 2.98 Å, V at 3.43 Å and 4 O at 3.64 Å beneath it as cut"}, "method": {"name": "r²SCAN+U (U = 1 eV on V) on a slab, with HSE06 for the band edges that are marked so", "program": "dft", "known_error": "Magnets with a gap are untested, and on ten faces of other crystals ionisation energies were on average 0.8 eV too low in r²SCAN and 0.4 eV off in HSE06, and up to 1.7 and 1.1 too low. No slab in those tests had a U."}, "notes": ["The slab was started in the crystal's magnetic order, and no other was tried at the face.", "The moments are sizes, for each element's outermost atoms, however deep those lie. Each is within a sphere whose radius is about 0.4 of its atom's shortest bond, so a change in that bond at the face changes the value by that alone.", "The cut leaves half of one plane on each side, and a face that ends in a whole plane can have very different values.", "In the slab's middle, the orbitals that have a U started from the crystal's own filling. Near its faces they went on from a thinner slab's, which had started from that too. The free atoms were slightly shaken. The outer ions' other fillings weren't searched, and one may lie lower.", "The slab is bare and stoichiometric. A learned potential (PET-OMat) chose its cut and starting positions, from which r²SCAN+U relaxed it, with its middle held. A reconstruction may have been missed.", "The remaining notes are on the crystal's structure and ground state.", "r²SCAN+U can choose the wrong magnetic order, or give one to a crystal that really has none.", "A U can give moments to a compound with one d electron that really has none, as it does the metal SrVO₃, and VO₂, whose ions really pair."], "caution": "Some of these results are doubtful; see the notes after them.", "values": {"surface_energy_J_per_m2": 0.69, "ionisation_energy_eV": 5.75, "electron_affinity_eV": 3.97, "ionisation_energy_hse06_eV": 6.83, "electron_affinity_hse06_eV": 3.43, "gap_at_face_eV": 1.78, "tensile_surface_stress_averaged_over_directions_N_per_m": 0.9, "outer_atoms_move_out_from_slab_middle_A": {"O": 0.0}, "moment_within_spheres_of_topmost_atoms_μB": {"V": 0.7}, "their_moment_within_spheres_in_the_crystal_μB": {"V": 0.73}}, "structure": {"cell": {"a": 7.374, "b": 6.297, "c": 7.215}, "sites": [["Li", "4a", 0, 0, 0], ["V", "4c", 0.1716, 0.25, 0.2792], ["P", "4c", 0.3744, 0.25, 0.8742], ["O", "4c", 0.0467, 0.25, 0.5097], ["O", "4c", 0.2035, 0.25, -0.0012], ["O", "4c", 0.3864, 0.25, 0.3413], ["O", "8d", 0.1286, 0.5555, 0.245]], "relaxed_in": "r²SCAN+U (U = 1 eV on V)", "starting_structure": "a calculated one from the Materials Project", "slab": {"atoms": 96, "thickness_A": 21.6, "surface_cell": {"a": 6.3, "b": 7.37, "gamma": 90.0}}}, "ground_state": {"method": "r²SCAN+U", "program": "dft", "energy_above_hull_meV_per_atom": 0, "magnetic_order": "antiferromagnetic"}, "notes_on_the_results": {"notes": ["In HSE06 the crystal and the slab may have their open shells in different states, so its band edges are less sure.", "The cut breaks 8.6 Li–O (2.04 Å) and 8.6 V–O (2.04 to 2.28 Å) bonds per nm², for the two new faces together."]}, "run_times": {"this_property": ["The learned potential PET-OMat, first guess at the structure, which DFT may not use (32 atoms): 13 s on 4 vCPUs (AMD EPYC).", "The learned potential PET-OMat, screening and relaxations of candidate slabs, 4 runs: from 2.1 min (at most 96 atoms, 1 face) to 14 min (at most 200 atoms, 6 faces) on 16 vCPUs, summing to 34 min.", "r²SCAN+U relaxation in a fixed cell, 9 runs (spin-polarised): from 44 s (32 atoms, 40 k-points, 6 steps) to 4.5 min (96 atoms, 9 k-points, cell with vacuum, 7 steps) on 16 vCPUs (AMD EPYC), summing to 20 min.", "r²SCAN+U single point, 14 runs (spin-polarised): from 18 s (32 atoms, 48 k-points) to 4.6 min (96 atoms, 12 k-points, cell with vacuum) on 16 vCPUs, summing to 16 min.", "r²SCAN+U single point with band energies, 4 runs (spin-polarised): from 14 s (32 atoms, 36 k-points, bands at 1 k-point) to 5.0 min (96 atoms, 12 k-points, bands at 20 k-points, cell with vacuum) on 16 vCPUs, summing to 11 min.", "HSE06 single point with band energies (32 atoms, 36 k-points, bands at 2 k-points, spin-polarised): 96 s on 16 vCPUs (AMD EPYC).", "HSE06 single point, 3 runs (64 atoms, 4 k-points, spin-polarised, cell with vacuum): 31 to 68 min each on 16 vCPUs (AMD EPYC), summing to 2.5 h.", "Together these used 61 vCPU-hours.", "These runs were for 3 cuts of its faces together."]}}